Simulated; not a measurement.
{"formula": "TlCrO3", "space_group": "Pnma", "property": "band gap and magnetic moments under pressure", "method": {"name": "r²SCAN+U (U = 1 eV on Cr), from cells of slightly less and more volume with the shape and atoms relaxed, at 0 K", "program": "dft", "known_error": "In our tests of r²SCAN on nine mostly stiff crystals without moments, the gap's dE/d ln V was on average 1.0 eV from the measured one and its dE/dP 7 meV per GPa, though a soft crystal's error per GPa can be many times that, and those tests say nothing of a magnet's slopes."}, "notes": ["The slopes leave out spin–orbit coupling, which can change them.", "The remaining notes are on the crystal's structure and ground state.", "In our tests on oxides, the gap in r²SCAN with a U missed measured ones by 0.5 eV on average, and was about as often too wide as too narrow.", "r²SCAN+U can choose the wrong magnetic order, or give one to a crystal that really has none."], "caution": "Some of these results are doubtful; see the notes after them.", "values": {"gap_slope_with_pressure_meV_per_GPa": 3.4, "gap_slope_with_log_volume_eV": -0.67, "least_direct_gap_slope_with_log_volume_eV": 0.85, "log_moment_slope_with_log_volume": 0.24, "hydrostatic_bulk_modulus_GPa": 196}, "structure": {"cell": {"a": 5.43, "b": 7.675, "c": 5.323}, "sites": [["Tl", "4c", 0.0477, 0.25, 0.4853], ["Cr", "4a", 0, 0, 0], ["O", "4c", 0.4525, 0.25, 0.6068], ["O", "8d", 0.2014, 0.5571, 0.699]], "relaxed_in": "r²SCAN+U (U = 1 eV on Cr)", "starting_structure": "a calculated one from the Materials Project"}, "ground_state": {"method": "r²SCAN+U", "program": "dft", "energy_above_hull_meV_per_atom": 50, "band_gap_eV": 0.49, "band_gap_with_spin_orbit_eV": 0.5, "magnetic_order": "antiferromagnetic"}, "notes_on_the_results": {"notes": ["With 2% less and more volume (steps of 0.02 in ln V), and the shape and atoms relaxed, in the same magnetic order, the pressure changes by +4.10 and −3.73 GPa, which is a bulk modulus of 196 GPa. Each 1% of volume changes a by 0.30%, b by 0.42% and c by 0.28%.", "The r²SCAN+U gap changes by +14 meV when squeezed and by −13 meV when stretched, so dE/d ln V is −0.67 eV and dE/dP is 3.4 meV per GPa.", "The least direct gap changes by −17 meV when squeezed and by +17 meV when stretched, so its dE/d ln V is 0.85 eV and its dE/dP is −4.4 meV per GPa.", "The integral of the spin density's size, which is 0.61 μB per atom, changes by −0.48% when squeezed and by +0.49% when stretched, so d ln m/d ln V is 0.24.", "A slope of under 1 eV in the volume is within the method's error, so even its sign is unsure."]}, "run_times": {"this_property": ["r²SCAN+U relaxation in a fixed cell, 6 runs (20 atoms, 200 k-points, spin-polarised): from 24 s (1 step) to 49 s (4 steps) on 16 vCPUs (AMD EPYC), summing to 3.6 min.", "r²SCAN+U single point with band energies, 3 runs (20 atoms, 200 k-points, spin-polarised): from 20 s (bands at 57 k-points) to 27 s (bands at 69 k-points) on 16 vCPUs (AMD EPYC), summing to 73 s.", "Together these used 77 vCPU-minutes."]}}